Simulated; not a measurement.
{"material": "amorphous SiO₂/largely crystalline HfO₂ with an oxide layer of 75% Zr and 25% Na", "family": "dipole layers between amorphous silica and largely crystalline hafnia", "design": {"dopant": "Zr", "codopant": "Na", "share": 25}, "added_cations_1e14_per_cm2": {"Na": 1.81, "Zr": 5.44}, "method": "Learned potentials made this structure. NEP89 quenched the two films, and PET-MAD relaxed them, and then, with every mass set to 25 u, melted the middle of the stack at 5000 K, held it at 3200 K for 4.5 ps, cooled it to 1400 K in 9 ps and then to 100 K, and relaxed it. r²SCAN at 500 eV (PAW, Γ point, dipole correction) then relaxed it for up to 12 steps, towards 0.12 eV/Å. Atoms tagged 0 stayed where the potentials put them, and those tagged 2 moved as one body. The undoped stacks' and crystalline oxides' values were calculated beforehand in the DFT code, with the same PAW files. A threshold shift is the vacuum step of a blank, which is the same stack with a layer of HfO₂, less this stack's.", "check_against_measurements": "This method missed its check: for six elements, differences between mean shifts were 0.32 V off, where 0.25 was allowed and predicting no change gives 0.44. That supports a large change's direction, and not its size. The other quantities are unchecked. No measured shift was compared for Na. No measured shift was compared for Zr.", "limits": "There is no silicon channel, gate metal or fixed charge, and the layer was put at the interface by hand. The potentials have no explicit long-range electrostatics. PET-MAD's energies favour large dipoles more than r²SCAN's do, so it probably exaggerates differences between layers. The slab's free faces can set its gap. The melt's height is fixed by an assumed volume for each oxide, which the added thickness mostly repeats.", "note": "This is one small glass. Its step scatters from glass to glass by 0.6 to 1.2 V, depending on the layer, so only the mean of many is a prediction. A state's shares are as the DFT code divides it among the atoms, and another division would give other shares.", "zero_of_the_shifts": "The blank only adds HfO₂ to HfO₂, which should shift nothing, yet its vacuum step lies 0.26 ± 0.05 V from that of the stack with no layer, for an unknown cause. So the zero of these shifts is unsure by about that much, and those from the blank were mostly more negative than the measured ones.", "threshold_shift_of_all_cells_V": {"mean": -0.462, "standard_error": 0.076, "cells": 128, "mean_from_the_stack_with_no_layer": -0.198}, "r2SCAN": {"vacuum_step_hafnia_less_silica_eV": -1.5, "slab_gap_eV": 3.999, "highest_filled_state_shares": {"O": 0.94, "Si": 0.03, "Hf": 0.0, "Zr": 0.01, "Na": 0.01}, "lowest_empty_state_shares": {"O": 0.36, "Si": 0.0, "Hf": 0.27, "Zr": 0.36, "Na": 0.0}, "threshold_shift_V": 0.134, "largest_force_left_eV_per_angstrom": 0.089, "dopants": {"Na": {"effective_coordination_number": 3.17, "oxygen_bond_angstrom": 2.397, "share_of_its_oxygens_on_Si": 0.86, "share_of_its_oxygens_on_Hf": 0.0}, "Zr": {"effective_coordination_number": 5.46, "oxygen_bond_angstrom": 2.082, "share_of_its_oxygens_on_Si": 0.36, "share_of_its_oxygens_on_Hf": 0.56}}, "Si_O_Si_bridges": 42, "oxygens_on_one_Si": 13, "O_O_bonds": 0}, "structure_from_the_learned_potentials": {"cell_angstrom": [10.5, 10.5, 29.0], "elements": "O O O O O Si Si O Si Si Si Si O O O O O O Si O O O Si O Si Si O Si Si O O O O O O Si O O O O Si O O O O Si Si Si O O O Si Si Si O O O O O O O Si O O O Si O O Si Si O O Hf O O O Hf Hf O O O O Hf O O Hf O O Hf O Hf O O O Hf O O O O O Hf Hf O O O O O O O Hf O O O O O O O Hf Hf Hf Hf O O O O O Hf O O Hf Hf O O Hf Hf O O Hf Hf O Hf Hf O O Zr O O O O Zr Zr O O Na Zr Zr O O O Zr O O O O Na", "tags": "000111011101001011000011101100111010001100010100101011000010011110001111122112112121112111222211122221122222211211121122211122222212112112111221111111111111111111111", "positions_angstrom": [[0.65, 7.372, 8.633], [7.923, 1.244, 8.862], [8.606, 9.774, 5.849], [5.108, 5.508, 12.711], [2.763, 5.745, 13.963], [8.084, 6.209, 9.876], [7.054, 9.508, 6.291], [8.756, 4.766, 9.916], [8.232, 3.12, 9.355], [6.692, 5.814, 12.532], [3.577, 5.791, 7.224], [4.437, 1.232, 13.828], [9.646, 9.429, 8.156], [1.666, 3.479, 5.297], [9.095, 7.511, 10.166], [0.365, 2.667, 7.395], [10.079, 3.505, 12.429], [2.848, 5.66, 11.322], [6.63, 6.561, 7.027], [2.725, 1.775, 6.918], [2.504, 6.864, 6.624], [7.392, 6.573, 8.471], [0.238, 2.936, 11.038], [2.714, 9.983, 11.068], [8.316, 0.49, 14.076], [6.426, 0.661, 8.599], [5.536, 0.594, 9.949], [7.314, 8.274, 14.518], [10.016, 9.482, 6.588], [9.395, 3.806, 5.524], [1.022, 1.499, 11.279], [7.509, 9.664, 13.593], [4.206, 10.218, 13.261], [0.58, 0.2, 6.405], [3.704, 7.793, 12.404], [1.262, 1.297, 7.408], [8.175, 3.65, 7.837], [7.003, 2.709, 5.598], [9.524, 2.436, 10.118], [3.69, 3.414, 10.143], [0.353, 3.848, 6.248], [1.536, 0.612, 8.837], [5.041, 6.431, 7.315], [7.881, 0.886, 15.614], [3.737, 4.37, 6.478], [3.624, 6.175, 12.658], [5.783, 1.675, 5.907], [3.136, 2.977, 5.913], [6.952, 6.328, 11.035], [4.432, 2.27, 5.18], [8.153, 1.784, 13.069], [7.929, 3.869, 6.25], [2.664, 4.652, 10.062], [1.402, 0.177, 10.401], [6.676, 9.743, 7.864], [6.801, 7.912, 6.122], [5.627, 1.62, 7.541], [6.175, 0.134, 5.465], [6.823, 3.181, 10.214], [0.434, 5.36, 6.865], [0.163, 8.031, 6.172], [10.145, 8.427, 9.337], [0.232, 9.495, 10.455], [3.186, 7.867, 15.48], [1.739, 9.213, 13.406], [0.928, 6.899, 7.078], [2.892, 5.455, 8.655], [7.207, 5.324, 6.14], [3.093, 9.295, 12.523], [8.678, 3.367, 13.268], [1.172, 4.025, 10.299], [7.514, 2.828, 17.538], [5.03, 9.758, 19.812], [1.543, 0.138, 21.807], [10.287, 8.243, 23.817], [10.25, 1.494, 20.146], [8.49, 6.064, 19.512], [3.29, 1.555, 22.291], [0.756, 7.252, 15.275], [0.3, 9.409, 19.76], [6.792, 0.185, 23.762], [5.574, 10.258, 17.936], [10.288, 6.803, 22.294], [5.06, 8.023, 18.767], [8.635, 7.96, 15.368], [8.533, 2.327, 19.339], [5.039, 7.918, 22.004], [2.886, 9.365, 19.554], [1.652, 0.462, 19.727], [3.532, 1.296, 20.221], [5.04, 9.391, 23.392], [8.55, 5.389, 21.808], [3.289, 0.185, 23.764], [8.536, 7.915, 22.006], [3.075, 1.683, 16.287], [9.849, 0.194, 14.403], [0.026, 9.349, 16.834], [6.786, 8.244, 23.82], [5.039, 2.669, 22.0], [6.791, 5.434, 23.763], [5.04, 4.14, 23.391], [1.459, 3.695, 18.139], [10.335, 6.679, 20.196], [10.292, 5.434, 23.767], [3.29, 5.436, 23.765], [3.29, 8.245, 23.818], [8.551, 0.138, 21.808], [1.542, 5.388, 21.808], [10.292, 0.183, 23.765], [9.882, 0.683, 16.429], [8.491, 0.466, 18.249], [8.54, 2.666, 22.005], [3.128, 4.127, 19.251], [6.864, 9.376, 20.281], [4.686, 2.238, 17.637], [1.539, 7.916, 22.007], [5.888, 4.418, 19.11], [1.522, 7.737, 19.616], [3.288, 6.806, 22.293], [6.787, 6.805, 22.294], [1.54, 9.39, 23.393], [0.348, 5.122, 16.952], [6.723, 6.591, 20.184], [8.343, 5.886, 17.391], [5.044, 0.142, 21.807], [10.292, 2.994, 23.815], [8.54, 9.389, 23.393], [6.788, 2.995, 23.816], [1.542, 2.666, 22.004], [1.542, 4.14, 23.392], [8.709, 9.597, 19.721], [3.292, 2.994, 23.817], [3.176, 6.744, 20.217], [4.751, 2.914, 19.503], [6.789, 1.556, 22.292], [2.506, 3.771, 16.506], [1.942, 1.742, 18.187], [8.543, 4.14, 23.392], [4.791, 6.069, 19.222], [6.687, 1.847, 20.087], [6.362, 1.258, 16.947], [10.291, 1.553, 22.291], [5.041, 5.391, 21.806], [10.14, 2.512, 17.437], [4.594, 8.464, 16.811], [4.072, 6.29, 17.256], [6.082, 8.496, 15.537], [1.265, 0.861, 15.823], [5.194, 1.192, 15.301], [2.371, 6.043, 15.976], [8.988, 4.097, 16.776], [3.071, 1.924, 14.294], [9.224, 4.174, 19.188], [8.663, 0.382, 10.815], [1.656, 9.263, 15.43], [5.197, 2.354, 10.792], [7.094, 7.017, 13.53], [3.274, 10.08, 16.543], [5.235, 2.071, 12.726], [9.857, 7.33, 16.809], [1.459, 7.253, 17.745], [8.952, 3.644, 14.838], [7.554, 4.458, 12.831], [8.808, 7.97, 18.606], [0.67, 7.024, 13.016]]}, "structure_after_r2SCAN": {"cell_angstrom": [10.5, 10.5, 29.0], "elements": "O O O O O Si Si O Si Si Si Si O O O O O O Si O O O Si O Si Si O Si Si O O O O O O Si O O O O Si O O O O Si Si Si O O O Si Si Si O O O O O O O Si O O O Si O O Si Si O O Hf O O O Hf Hf O O O O Hf O O Hf O O Hf O Hf O O O Hf O O O O O Hf Hf O O O O O O O Hf O O O O O O O Hf Hf Hf Hf O O O O O Hf O O Hf Hf O O Hf Hf O O Hf Hf O Hf Hf O O Zr O O O O Zr Zr O O Na Zr Zr O O O Zr O O O O Na", "tags": "000111011101001011000011101100111010001100010100101011000010011110001111122112112121112111222211122221122222211211121122211122222212112112111221111111111111111111111", "positions_angstrom": [[0.65, 7.372, 8.633], [7.923, 1.244, 8.862], [8.606, 9.774, 5.849], [5.144, 5.586, 12.715], [2.781, 5.945, 13.91], [8.113, 6.218, 9.863], [7.054, 9.508, 6.291], [8.812, 4.787, 9.895], [8.281, 3.135, 9.351], [6.735, 5.864, 12.538], [3.577, 5.791, 7.224], [4.572, 1.344, 13.77], [9.646, 9.429, 8.156], [1.666, 3.479, 5.297], [9.103, 7.534, 10.159], [0.365, 2.667, 7.395], [10.135, 3.573, 12.384], [2.888, 5.758, 11.292], [6.63, 6.561, 7.027], [2.725, 1.775, 6.918], [2.504, 6.864, 6.624], [7.392, 6.573, 8.471], [0.286, 2.951, 11.016], [2.809, 10.049, 10.979], [8.402, 0.551, 14.006], [6.426, 0.661, 8.599], [5.55, 0.609, 9.956], [7.322, 8.399, 14.439], [10.016, 9.482, 6.588], [9.395, 3.806, 5.524], [1.045, 1.502, 11.281], [7.554, 9.762, 13.488], [4.322, 10.35, 13.159], [0.58, 0.2, 6.405], [3.812, 7.905, 12.34], [1.262, 1.297, 7.408], [8.175, 3.65, 7.837], [7.003, 2.709, 5.598], [9.584, 2.444, 10.079], [3.773, 3.494, 10.184], [0.353, 3.848, 6.248], [1.536, 0.612, 8.837], [5.041, 6.431, 7.315], [7.947, 0.992, 15.524], [3.737, 4.37, 6.478], [3.679, 6.293, 12.61], [5.783, 1.675, 5.907], [3.136, 2.977, 5.913], [6.991, 6.334, 11.03], [4.432, 2.27, 5.18], [8.26, 1.843, 13.0], [7.929, 3.869, 6.25], [2.712, 4.693, 10.079], [1.437, 0.189, 10.396], [6.676, 9.743, 7.864], [6.801, 7.912, 6.122], [5.627, 1.62, 7.541], [6.175, 0.134, 5.465], [6.896, 3.204, 10.236], [0.434, 5.36, 6.865], [0.163, 8.031, 6.172], [10.163, 8.438, 9.336], [0.29, 9.48, 10.46], [3.174, 8.109, 15.404], [1.838, 9.377, 13.297], [0.928, 6.899, 7.078], [2.892, 5.455, 8.655], [7.207, 5.324, 6.14], [3.211, 9.41, 12.445], [8.752, 3.423, 13.24], [1.243, 4.027, 10.297], [7.576, 3.053, 17.412], [5.074, 9.947, 19.727], [1.564, 0.384, 21.704], [10.308, 8.489, 23.714], [10.279, 1.737, 20.046], [8.5, 6.329, 19.411], [3.311, 1.8, 22.187], [0.752, 7.511, 15.182], [0.314, 9.65, 19.683], [6.812, 0.431, 23.658], [5.599, 10.462, 17.859], [10.309, 7.049, 22.19], [5.067, 8.23, 18.678], [8.64, 8.178, 15.316], [8.579, 2.589, 19.244], [5.059, 8.164, 21.9], [2.905, 9.603, 19.454], [1.683, 0.696, 19.623], [3.537, 1.562, 20.125], [5.06, 9.637, 23.289], [8.571, 5.635, 21.704], [3.31, 0.431, 23.66], [8.557, 8.161, 21.902], [3.146, 1.893, 16.174], [9.93, 0.231, 14.346], [0.065, 9.623, 16.78], [6.806, 8.49, 23.716], [5.06, 2.915, 21.897], [6.812, 5.68, 23.659], [5.06, 4.386, 23.287], [1.538, 3.902, 18.018], [10.349, 6.935, 20.096], [10.313, 5.68, 23.664], [3.31, 5.682, 23.662], [3.311, 8.491, 23.714], [8.571, 0.384, 21.704], [1.562, 5.634, 21.705], [10.312, 0.429, 23.662], [9.935, 0.942, 16.349], [8.501, 0.715, 18.15], [8.561, 2.912, 21.902], [3.202, 4.37, 19.138], [6.9, 9.59, 20.213], [4.77, 2.448, 17.525], [1.56, 8.162, 21.903], [5.931, 4.649, 19.002], [1.545, 7.984, 19.528], [3.309, 7.051, 22.189], [6.808, 7.051, 22.19], [1.561, 9.636, 23.289], [0.424, 5.332, 16.848], [6.735, 6.824, 20.084], [8.41, 6.135, 17.285], [5.065, 0.388, 21.704], [10.312, 3.239, 23.711], [8.561, 9.635, 23.289], [6.809, 3.241, 23.713], [1.563, 2.912, 21.9], [1.563, 4.385, 23.289], [8.733, 9.855, 19.629], [3.313, 3.24, 23.713], [3.191, 6.983, 20.116], [4.817, 3.126, 19.391], [6.81, 1.802, 22.188], [2.576, 3.97, 16.399], [1.995, 1.951, 18.073], [8.564, 4.386, 23.288], [4.784, 6.27, 19.107], [6.716, 2.077, 19.974], [6.455, 1.438, 16.884], [10.312, 1.799, 22.187], [5.062, 5.636, 21.703], [10.184, 2.756, 17.416], [4.595, 8.692, 16.718], [4.074, 6.515, 17.154], [6.066, 8.65, 15.418], [1.294, 1.142, 15.691], [5.279, 1.289, 15.255], [2.37, 6.282, 15.897], [9.051, 4.329, 16.699], [3.201, 2.066, 14.175], [9.207, 4.441, 19.079], [8.678, 0.39, 10.797], [1.647, 9.529, 15.306], [5.265, 2.385, 10.782], [7.143, 7.087, 13.513], [3.266, 10.31, 16.453], [5.43, 2.18, 12.717], [9.889, 7.597, 16.735], [1.463, 7.498, 17.663], [9.07, 3.66, 14.81], [7.611, 4.522, 12.864], [8.805, 8.232, 18.521], [0.733, 7.266, 12.919]]}, "run_times": ["melt and quench of 2 cells with the learned potential PET-MAD, 64 runs (165 atoms): 2,110 to 6,546 s each on 4 vCPUs (AMD EPYC, Intel Xeon).", "r²SCAN relaxation, 128 runs (165 atoms): 109 to 1,124 s each on 16 vCPUs (AMD EPYC, Intel Xeon).", "HSE06 single point, 4 runs (165 atoms): 453 to 757 s each on 16 vCPUs (AMD EPYC)."]}